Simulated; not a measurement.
{"material": "amorphous SiO₂/largely crystalline HfO₂ with an oxide layer of 50% Pr and 50% Zr", "family": "dipole layers between amorphous silica and largely crystalline hafnia", "design": {"dopant": "Zr", "codopant": "Pr", "share": 50}, "added_cations_1e14_per_cm2": {"Pr": 3.63, "Zr": 3.63}, "method": "Learned potentials made this structure. NEP89 quenched the two films, and PET-MAD relaxed them, and then, with every mass set to 25 u, melted the middle of the stack at 5000 K, held it at 3200 K for 4.5 ps, cooled it to 1400 K in 9 ps and then to 100 K, and relaxed it. r²SCAN in our DFT code at 500 eV (PAW, Γ point, dipole correction) then relaxed it for up to 12 steps, towards 0.12 eV/Å. Atoms tagged 0 stayed where the potentials put them, and those tagged 2 moved as one body. The undoped stacks' and crystalline oxides' values were calculated beforehand in our DFT code, with the same PAW files. A threshold shift is the vacuum step of a blank, which is the same stack with a layer of HfO₂, less this stack's. The learned potential is poor for open 4f shells, so it melted La in place of Pr, and only the DFT relaxation tells the two apart. There Pr is trivalent, with its 4f electrons held in the core, so their levels are left out of the gap.", "check_against_measurements": "This method missed its check: for six elements, differences between mean shifts were 0.32 V off, where 0.25 was allowed and predicting no change gives 0.44. That supports a large change's direction, and not its size. The other quantities are unchecked. No measured shift was compared for Pr. No measured shift was compared for Zr.", "limits": "There is no silicon channel, gate metal or fixed charge, and the layer was put at the interface by hand. The potentials have no explicit long-range electrostatics. PET-MAD's energies favour large dipoles more than r²SCAN's do, so it probably exaggerates differences between layers. The slab's free faces can set its gap. The melt's height is fixed by an assumed volume for each oxide, which the added thickness mostly repeats.", "note": "This is one small glass. Its step scatters from glass to glass by 0.6 to 1.2 V, depending on the layer, so only the mean of many is a prediction. A state's shares are as our DFT code divides it among the atoms, and another division would give other shares.", "caution": "Some of these results are doubtful; see the notes after them.", "zero_of_the_shifts": "The blank only adds HfO₂ to HfO₂, which should shift nothing, yet its vacuum step lies 0.26 ± 0.05 V from that of the stack with no layer, for an unknown cause. So the zero of these shifts is unsure by about that much, and those from the blank were mostly more negative than the measured ones.", "threshold_shift_of_all_cells_V": {"mean": -0.477, "standard_error": 0.066, "cells": 127, "mean_from_the_stack_with_no_layer": -0.214}, "r2SCAN": {"vacuum_step_hafnia_less_silica_eV": -0.599, "slab_gap_eV": 4.017, "highest_filled_state_shares": {"O": 0.95, "Si": 0.0, "Hf": 0.02, "Zr": 0.03, "Pr": 0.0}, "lowest_empty_state_shares": {"O": 0.39, "Si": 0.0, "Hf": 0.56, "Zr": 0.04, "Pr": 0.01}, "threshold_shift_V": 0.145, "largest_force_left_eV_per_angstrom": 0.092, "dopants": {"Pr": {"effective_coordination_number": 5.46, "oxygen_bond_angstrom": 2.402, "share_of_its_oxygens_on_Si": 0.65, "share_of_its_oxygens_on_Hf": 0.43}, "Zr": {"effective_coordination_number": 5.31, "oxygen_bond_angstrom": 2.088, "share_of_its_oxygens_on_Si": 0.4, "share_of_its_oxygens_on_Hf": 0.65}}, "Si_O_Si_bridges": 39, "oxygens_on_one_Si": 18, "O_O_bonds": 0}, "structure_from_the_learned_potentials": {"cell_angstrom": [10.5, 10.5, 30.0], "elements": "O O Si Si Si O O O Si O O Si O O Si O Si O Si Si O O O O O Si O Si O O O O Si O Si Si O O Si O O O O Si O O O O O O Si O O Si O O O O O O Si O Si O Si Si O O O Si Si O O O O O O O Hf O O Hf O Hf O Hf Hf O Hf O Hf Hf O O Hf O O O Hf O O O O O O Hf O O Hf O O Hf O O Hf O Hf O Hf O Hf Hf Hf O Hf O Hf O O O Hf O O O O O O O O O Hf O O Hf Zr O Zr O Zr O O Zr O Pr O O O O O Pr O Pr Pr O O O", "tags": "1110001110011001101110100001111000000010001001111010111100111110101110002211112111212211122112112221222112211121111121111221221112121211221111121111111111111111111111", "positions_angstrom": [[7.536, 0.426, 13.229], [9.221, 0.681, 11.068], [0.668, 6.044, 11.296], [5.177, 0.056, 7.166], [10.236, 8.836, 7.552], [8.065, 0.122, 8.865], [3.073, 3.734, 12.536], [1.486, 10.363, 10.763], [7.845, 1.225, 11.851], [1.141, 4.42, 7.945], [4.697, 5.555, 5.985], [1.662, 3.102, 11.926], [8.117, 2.711, 12.4], [2.021, 5.082, 5.58], [1.091, 3.98, 6.379], [1.708, 6.776, 12.232], [3.94, 8.698, 14.196], [6.965, 6.523, 7.128], [9.051, 9.976, 9.967], [4.826, 5.001, 9.838], [1.032, 6.237, 9.733], [5.476, 10.496, 8.729], [7.996, 6.758, 9.52], [4.266, 1.364, 6.766], [8.49, 2.088, 7.136], [3.159, 6.142, 6.111], [2.283, 10.496, 5.795], [5.344, 0.122, 10.306], [0.692, 4.445, 11.779], [1.891, 2.446, 10.49], [4.956, 6.525, 10.469], [9.384, 10.019, 6.756], [2.674, 8.983, 6.309], [4.204, 9.258, 6.886], [2.622, 1.268, 6.779], [8.585, 3.684, 6.792], [8.774, 4.814, 7.972], [2.877, 6.382, 7.698], [2.345, 0.946, 9.988], [6.706, 0.15, 6.559], [2.934, 7.616, 5.427], [1.292, 8.655, 7.14], [1.38, 6.738, 18.294], [8.154, 0.487, 7.287], [1.854, 2.555, 6.2], [8.52, 8.83, 10.977], [3.23, 4.757, 9.639], [1.771, 9.955, 19.152], [5.271, 3.982, 11.059], [9.471, 7.399, 7.359], [4.748, 3.759, 12.609], [7.084, 4.106, 6.201], [6.988, 7.048, 11.958], [8.022, 10.013, 19.34], [6.532, 1.045, 10.9], [2.565, 9.24, 13.657], [10.009, 3.853, 5.946], [5.543, 4.683, 8.349], [0.552, 6.212, 15.148], [9.588, 6.393, 11.563], [8.317, 7.236, 11.023], [4.946, 5.124, 13.494], [9.863, 7.362, 14.804], [2.164, 1.002, 8.338], [5.491, 7.644, 11.545], [2.068, 5.464, 8.761], [0.956, 2.227, 13.056], [3.9, 0.811, 10.528], [9.005, 2.106, 15.111], [8.352, 6.4, 7.991], [6.032, 5.204, 6.875], [10.206, 9.215, 9.132], [9.356, 3.308, 22.928], [1.85, 10.168, 22.31], [9.875, 1.754, 21.008], [2.061, 8.688, 16.768], [6.992, 6.882, 19.254], [4.769, 7.854, 12.997], [3.293, 8.569, 22.758], [4.998, 3.289, 17.026], [7.76, 4.589, 21.006], [5.889, 9.551, 16.627], [9.935, 8.652, 24.573], [6.005, 3.822, 21.577], [1.881, 1.573, 24.235], [3.062, 1.532, 22.572], [1.47, 6.765, 20.317], [4.938, 5.702, 21.643], [9.968, 2.158, 16.867], [4.11, 3.35, 22.724], [8.667, 1.389, 22.724], [0.461, 10.466, 20.665], [4.441, 1.386, 20.915], [6.791, 4.724, 23.469], [5.853, 0.02, 21.632], [7.037, 0.752, 19.746], [9.747, 7.002, 22.687], [7.193, 7.715, 24.5], [5.918, 6.588, 23.548], [4.84, 8.303, 17.794], [9.861, 10.143, 22.433], [1.486, 3.524, 22.435], [1.962, 8.62, 24.388], [7.458, 9.403, 17.94], [9.364, 7.74, 18.603], [0.607, 6.895, 24.148], [1.704, 6.784, 22.45], [1.893, 1.607, 20.688], [3.806, 4.174, 18.506], [2.338, 4.672, 20.292], [1.873, 4.999, 24.458], [0.35, 9.125, 17.611], [0.207, 8.27, 20.595], [3.154, 7.808, 20.833], [3.427, 0.606, 19.36], [5.474, 3.509, 19.559], [8.7, 5.212, 22.689], [7.294, 4.101, 14.474], [0.614, 3.415, 20.46], [8.224, 2.425, 17.799], [8.754, 7.031, 20.299], [3.004, 5.145, 22.749], [0.493, 3.357, 24.129], [0.555, 3.562, 15.834], [8.363, 8.511, 23.095], [9.877, 1.392, 24.416], [0.549, 5.142, 17.112], [10.252, 5.43, 20.679], [4.101, 6.182, 18.922], [7.36, 10.305, 23.092], [3.266, 7.199, 17.232], [9.897, 5.182, 24.469], [7.938, 9.035, 20.68], [5.377, 8.36, 22.311], [7.471, 6.921, 22.061], [9.596, 10.381, 19.076], [3.923, 6.735, 23.81], [4.288, 10.492, 22.996], [0.33, 0.414, 16.719], [2.819, 5.135, 16.82], [5.143, 7.481, 20.127], [6.796, 2.026, 22.136], [4.897, 9.536, 20.097], [0.669, 10.242, 24.022], [7.088, 2.029, 14.398], [6.342, 1.162, 16.082], [6.378, 2.152, 18.157], [2.941, 2.309, 18.272], [6.547, 5.974, 14.68], [5.169, 2.49, 13.524], [4.643, 9.907, 15.026], [7.863, 7.095, 17.267], [9.166, 5.53, 17.166], [9.559, 4.044, 13.863], [9.613, 8.153, 16.21], [10.179, 8.367, 13.634], [8.585, 6.377, 14.462], [3.874, 7.36, 15.222], [0.34, 3.513, 18.463], [2.618, 5.791, 13.997], [6.822, 8.08, 15.665], [0.673, 10.224, 12.88], [3.805, 1.733, 15.984], [5.485, 9.103, 10.877], [6.431, 5.749, 16.548], [4.771, 0.582, 17.818]]}, "structure_after_r2SCAN": {"cell_angstrom": [10.5, 10.5, 30.0], "elements": "O O Si Si Si O O O Si O O Si O O Si O Si O Si Si O O O O O Si O Si O O O O Si O Si Si O O Si O O O O Si O O O O O O Si O O Si O O O O O O Si O Si O Si Si O O O Si Si O O O O O O O Hf O O Hf O Hf O Hf Hf O Hf O Hf Hf O O Hf O O O Hf O O O O O O Hf O O Hf O O Hf O O Hf O Hf O Hf O Hf Hf Hf O Hf O Hf O O O Hf O O O O O O O O O Hf O O Hf Zr O Zr O Zr O O Zr O Pr O O O O O Pr O Pr Pr O O O", "tags": "1110001110011001101110100001111000000010001001111010111100111110101110002211112111212211122112112221222112211121111121111221221112121211221111121111111111111111111111", "positions_angstrom": [[7.556, 0.534, 13.159], [9.24, 0.711, 11.028], [0.67, 6.098, 11.264], [5.177, 0.056, 7.166], [10.236, 8.836, 7.552], [8.065, 0.122, 8.865], [3.05, 3.805, 12.53], [1.463, 10.409, 10.738], [7.865, 1.303, 11.769], [1.141, 4.42, 7.945], [4.697, 5.555, 5.985], [1.658, 3.159, 11.89], [8.15, 2.802, 12.268], [2.021, 5.082, 5.58], [1.091, 3.98, 6.379], [1.719, 6.807, 12.193], [3.905, 8.839, 14.037], [6.965, 6.523, 7.128], [9.058, 9.984, 9.957], [4.826, 5.029, 9.816], [1.023, 6.269, 9.695], [5.476, 10.496, 8.729], [7.989, 6.768, 9.513], [4.266, 1.364, 6.766], [8.49, 2.088, 7.136], [3.159, 6.142, 6.111], [2.283, 10.496, 5.795], [5.354, 0.172, 10.294], [0.679, 4.488, 11.721], [1.913, 2.488, 10.467], [4.97, 6.572, 10.387], [9.384, 10.019, 6.756], [2.674, 8.983, 6.309], [4.204, 9.258, 6.886], [2.622, 1.268, 6.779], [8.585, 3.684, 6.792], [8.774, 4.814, 7.972], [2.877, 6.382, 7.698], [2.348, 0.975, 9.985], [6.706, 0.15, 6.559], [2.934, 7.616, 5.427], [1.292, 8.655, 7.14], [1.383, 6.922, 18.08], [8.154, 0.487, 7.287], [1.854, 2.555, 6.2], [8.495, 8.854, 10.956], [3.227, 4.78, 9.652], [1.786, 10.122, 18.942], [5.269, 4.022, 11.04], [9.471, 7.399, 7.359], [4.724, 3.838, 12.579], [7.084, 4.106, 6.201], [6.961, 7.075, 11.936], [8.047, 10.174, 19.128], [6.535, 1.124, 10.845], [2.56, 9.474, 13.535], [10.009, 3.853, 5.946], [5.543, 4.683, 8.349], [0.549, 6.349, 14.983], [9.579, 6.407, 11.537], [8.307, 7.263, 11.014], [4.922, 5.217, 13.425], [9.867, 7.492, 14.62], [2.164, 1.002, 8.338], [5.481, 7.69, 11.47], [2.068, 5.464, 8.761], [0.945, 2.302, 13.023], [3.902, 0.839, 10.521], [9.037, 2.257, 14.962], [8.352, 6.4, 7.991], [6.032, 5.204, 6.875], [10.206, 9.215, 9.132], [9.362, 3.47, 22.706], [1.856, 10.331, 22.088], [9.884, 1.918, 20.79], [2.09, 8.88, 16.581], [7.01, 7.054, 19.05], [4.688, 7.926, 12.866], [3.299, 8.731, 22.536], [5.042, 3.445, 16.798], [7.777, 4.726, 20.79], [5.938, 9.691, 16.431], [9.941, 8.815, 24.351], [6.016, 3.978, 21.356], [1.887, 1.736, 24.012], [3.068, 1.695, 22.35], [1.487, 6.922, 20.109], [4.963, 5.874, 21.419], [10.023, 2.312, 16.691], [4.116, 3.513, 22.502], [8.674, 1.552, 22.502], [0.476, 10.64, 20.452], [4.446, 1.554, 20.693], [6.798, 4.887, 23.247], [5.861, 0.187, 21.416], [7.056, 0.908, 19.53], [9.753, 7.165, 22.465], [7.2, 7.878, 24.278], [5.924, 6.751, 23.326], [4.865, 8.459, 17.594], [9.867, 10.306, 22.211], [1.492, 3.687, 22.213], [1.968, 8.783, 24.166], [7.495, 9.548, 17.733], [9.388, 7.902, 18.4], [0.613, 7.057, 23.926], [1.71, 6.947, 22.228], [1.906, 1.777, 20.462], [3.852, 4.31, 18.237], [2.336, 4.852, 20.092], [1.88, 5.162, 24.236], [0.367, 9.27, 17.416], [0.226, 8.435, 20.38], [3.166, 7.968, 20.611], [3.445, 0.768, 19.141], [5.48, 3.664, 19.341], [8.707, 5.375, 22.467], [7.287, 4.237, 14.268], [0.614, 3.587, 20.27], [8.26, 2.561, 17.596], [8.783, 7.204, 20.088], [3.01, 5.308, 22.527], [0.499, 3.519, 23.907], [0.568, 3.746, 15.635], [8.37, 8.674, 22.872], [9.883, 1.554, 24.194], [0.556, 5.305, 16.95], [10.271, 5.6, 20.467], [4.118, 6.316, 18.714], [7.366, 10.468, 22.87], [3.275, 7.382, 17.06], [9.903, 5.345, 24.247], [7.967, 9.202, 20.466], [5.384, 8.523, 22.089], [7.476, 7.086, 21.838], [9.618, 10.55, 18.861], [3.929, 6.898, 23.588], [4.295, 10.655, 22.774], [0.348, 0.556, 16.501], [2.821, 5.32, 16.582], [5.16, 7.619, 19.921], [6.798, 2.185, 21.916], [4.898, 9.692, 19.896], [0.675, 10.404, 23.8], [7.133, 2.179, 14.274], [6.4, 1.275, 15.934], [6.41, 2.309, 17.956], [2.954, 2.462, 18.02], [6.56, 6.124, 14.508], [5.128, 2.565, 13.491], [4.68, 10.028, 14.835], [7.869, 7.232, 17.08], [9.18, 5.681, 17.014], [9.566, 4.196, 13.731], [9.629, 8.312, 16.009], [10.145, 8.456, 13.415], [8.601, 6.484, 14.33], [3.823, 7.515, 15.065], [0.359, 3.663, 18.261], [2.639, 5.832, 13.978], [6.833, 8.2, 15.464], [0.63, 10.382, 12.836], [3.868, 1.798, 15.749], [5.549, 9.155, 10.84], [6.43, 5.892, 16.375], [4.805, 0.716, 17.623]]}, "notes_on_the_results": {"known_limit": "Where our DFT code holds a lanthanide's 4f shell in the core, it uses pslibrary's PAW files with an added f projector. That projector was set by agreement with VASP, so a repeat in VASP isn't wholly independent. "}, "run_times": ["melt and quench of 2 cells with the learned potential PET-MAD, 64 runs (166 atoms): 2,256 to 5,454 s each on 4 vCPUs (AMD EPYC, Intel Xeon).", "r²SCAN relaxation in our DFT code, 128 runs (166 atoms): 138 to 1,035 s each on 16 vCPUs (AMD EPYC, Intel Xeon).", "HSE06 single point in our DFT code, 4 runs (166 atoms): 427 to 1,024 s each on 16 vCPUs (AMD EPYC, Intel Xeon)."]}